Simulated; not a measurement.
{"formula": "Ba2CaBi2CuF14", "space_group": "C2/c", "property": "orbital make-up of the electronic states", "method": {"name": "r²SCAN+U (U = 3 eV on Cu), with Löwdin's projections of the states", "program": "our DFT code", "known_error": "In our tests on eleven compounds of Cr to Ni, VASP's U, which acts on other orbitals than our DFT code's, gave the d states 1 to 9 points more of the valence edge, in one made the lowest empty state another band's, and moved the d states' centre up by up to 0.4 eV and the anion's p down by up to 0.6 in the five where those were compared, while another choice of orbitals often changes a share by 10 to 60% of itself."}, "notes": ["Our DFT code projects the states on free atoms' orbitals, made orthogonal by Löwdin's method, and our own script averages over energy, so counts and shares are approximate.", "A shell's centre is the mean energy of the middle 80% of its filled states, over all its element's atoms, and its marks are the means around their 10% and 90% points. Its count includes its share of the bonds, so a formally empty shell has one too.", "What a shell has below the lowest energy that is counted, as in the 2s bands of N, O and F, is left out, so its count can be short.", "Energies are from the valence-band top, and states are counted down to −12 eV, or −17 for Ba 5p and Bi 6s. A shell may have gaps between its marks, so its centre is a mean and needn't be a level. Weight in a distant band can pull a mark far out, and the centre too.", "The U lowers the filled states of the shell that it acts on and raises the empty ones, so these figures depend on its size.", "The shares of the highest filled and the lowest empty state are means over any states that are degenerate with them. Those within 0.3 eV can differ, since a flatter band nearby can outweigh that state.", "The rest of the states lies in shells that aren't named, such as most elements' outer s, or in no orbital, as between the atoms. Most metals' empty p shells aren't projected on, so their neighbours' counts and shares take in part of that weight.", "The empty d shells of Ba and Ca are projected on for the shares, and not for the counts.", "The d shells of Ba and Ca are wide enough to take in part of the neighbours' states, so their weight in the filled states can be too high.", "These states are calculated without spin–orbit coupling, which would split Ba 5p and Bi 6p.", "The remaining notes are on the crystal's structure and ground state.", "In our tests on five chlorides and bromides, the gap in r²SCAN with a U was up to 1.5 eV too narrow. We have tested no fluoride, whose gap may be several eV too narrow.", "r²SCAN+U can choose the wrong magnetic order, or give one to a crystal that really has none.", "Where Cu is beyond divalent, the gap and the moments can be false: r²SCAN with a U gave both to LaCuO₃, whose films are paramagnetic metals (Wang et al., arXiv:2504.07369, 2025)."], "caution": "The crystal's structure or ground state is in some doubt; see the notes after the results.", "structure": {"cell": {"a": 13.954, "b": 5.419, "c": 16.543, "beta": 91.68}, "sites": [["Ba", "8f", 0.1884, 0.419, 0.3831], ["Ca", "4e", 0, 0.9679, 0.25], ["Bi", "8f", 0.0984, 0.4786, 0.1209], ["Cu", "4a", 0, 0, 0], ["F", "8f", 0.0204, 0.1213, 0.3877], ["F", "8f", 0.0362, 0.3587, 0.8275], ["F", "8f", 0.0705, 0.2933, 0.9844], ["F", "8f", 0.1172, 0.2647, 0.2378], ["F", "8f", 0.1424, 0.2152, 0.5302], ["F", "8f", 0.1507, 0.2163, 0.6962], ["F", "8f", 0.2461, 0.1017, 0.8886]], "relaxed_in": "r²SCAN+U (U = 3 eV on Cu)", "starting_structure": "a calculated one from the Materials Project"}, "values": {"filled_shells": {"Ba 5p": {"electrons_per_atom": 6.0, "centre_eV": -9.72, "lower_mark_eV": -9.8, "upper_mark_eV": -8.8}, "Bi 6s": {"electrons_per_atom": 1.8, "centre_eV": -6.9, "lower_mark_eV": -8.7, "upper_mark_eV": -0.1}, "Bi 6p": {"electrons_per_atom": 1.0, "centre_eV": -3.8, "lower_mark_eV": -4.4, "upper_mark_eV": -2.6}, "Cu 3d": {"electrons_per_atom": 9.1, "centre_eV": -2.87, "lower_mark_eV": -5.1, "upper_mark_eV": -0.9}, "F 2p": {"electrons_per_atom": 5.7, "centre_eV": -2.51, "lower_mark_eV": -4.1, "upper_mark_eV": -1.3}}, "shares_within_0.3_eV_of_the_valence_band_top_percent": {"F 2p": 71, "Bi 6s": 23, "Cu 3d": 2, "Bi 6p": 1, "the rest": 2}, "shares_within_0.3_eV_of_the_conduction_band_bottom_percent": {"Cu 3d": 78, "F 2p": 18, "the rest": 3}, "shares_of_the_highest_filled_state_percent": {"F 2p": 70, "Bi 6s": 23, "Cu 3d": 5, "Bi 6p": 1, "the rest": 1}, "shares_of_the_lowest_empty_state_percent": {"Cu 3d": 77, "F 2p": 17, "Bi 6p": 1, "the rest": 4}, "other_spins_edge_below_the_valence_band_top_eV": 0.03, "other_spins_edge_above_the_conduction_band_bottom_eV": 2.65, "top_and_bottom_have_opposite_spins": false}, "ground_state": {"method": "r²SCAN+U", "program": "our DFT code", "energy_above_hull_meV_per_atom": 54, "magnetic_order": "ferromagnetic", "kind_of_order_is_decided_in_this_method": false}, "notes_on_the_results": {"notes": ["The highest energy at which Ba 5p holds most of the states is −9.56 eV, and the next band begins 0.85 eV above that.", "The remaining notes are on the crystal's structure and ground state.", "The crystal's relaxation moved far from the starting structure.", "The magnetic order is undecided, since the lowest states are too close to rank with confidence.", "The electrons with a U may settle in several states, and this is the lowest that a search found in this cell."]}, "run_times": {"this_property": ["Our DFT code, r²SCAN+U single point with density of states, 2 runs (40 atoms, 75 k-points, 484-point k-mesh for the density of states, spin-polarised): 5.5 to 8.0 min each on 16 vCPUs.", "Of these, the runs added for the analysis of the shells (methods run: r²SCAN+U) used 87 vCPU-minutes.", "Of these, the runs added for the analysis of the band edges (methods run: r²SCAN+U) used 2.1 vCPU-hours.", "A calculation may also rest on runs that weren't added for it."]}}